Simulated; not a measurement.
{"material": "β-Al₁.₅In₀.₅O₃/β-Ga₂O₃ on β-Al₀.₇₅Ga₁.₂₅O₃(001)", "family": "junctions of β-Ga₂O₃'s alloys", "design": {"substrate": "beta-Al0.75Ga1.25O3", "face": "001", "first": "beta-Al1.5In0.5O3", "second": "beta-Ga2O3"}, "junction": "β-Al₁.₅In₀.₅O₃/β-Ga₂O₃ on β-Al₀.₇₅Ga₁.₂₅O₃(001)", "structure": "β-gallia", "substrate": "β-Al₀.₇₅Ga₁.₂₅O₃", "face": "(001)", "method": {"program": "dft", "version": "0.2.0 for most permittivities and relaxations of superlattices", "settings": "PAW at 520 eV. Each layer is relaxed in r²SCAN as a strained bulk crystal. Its band edges are those of a dielectric-dependent hybrid, which is PBE0 with its share of exact exchange set once to the inverse of the layer's electronic permittivity in r²SCAN. r²SCAN adds the shifts from a finer k-mesh and from spin–orbit coupling. The potentials at the atoms of an r²SCAN superlattice line up the two layers, whose middles are held while the interfaces relax, and the barriers are the mean of its two interfaces'."}, "check_against_measurements": {"summary": "The barrier for electrons was compared with 10 measured junctions of β-(Al,Ga)₂O₃ on β-Ga₂O₃ (Bhuiyan et al., 2020, 2021 and 2023; Wakabayashi et al., 2018), each a valence offset from photoemission plus measured gaps, with up to 52% Al, which was rounded to eighths. Its mean error was 0.07 eV in a value and 0.12 eV in a change between two junctions, but nine of the ten come from one laboratory and are uncertain by 0.15 to 0.2 eV, and four are on (100), which isn't offered here since its calculated value depends by up to 0.2 eV on where the alloy's cell is cut. The barrier for holes, on which the type of alignment rests, failed its check, and the face's effect, alloys with In or more Al, other substrates and the gaps are unchecked.", "properties": {"barrier for electrons": {"bar": "met", "least_change_taken_as_resolved": "0.2 eV"}}, "failed": {"barrier for holes": "an error in a change of 0.133 eV, against a bar of 0.06 and 0.125 for predicting no change"}}, "warnings": "An alloy is one small ordered cell, the interfaces are undoped, and the atoms don't vibrate. Whether a layer could be grown, or would relax its strain, separate or take another structure, is untested.", "definitions": "The barrier for electrons is the second layer's conduction edge less the first's, and that for holes is the first's valence edge less the second's. Of the four methods, the last is the result, and the only one that the check against measurements speaks of. The substrate only sets the lattice in the plane. Strain is positive under tension, against a lattice that in an alloy is interpolated linearly between calculated ones.", "barriers_from_the_first_layer_into_the_second_eV": {"r²SCAN": {"electrons": -0.739, "holes": 0.174}, "HSE06": {"electrons": -0.617, "holes": 0.15}, "dielectric-dependent hybrid": {"electrons": -0.776, "holes": -0.161}, "that hybrid with spin–orbit coupling": {"electrons": -0.777, "holes": -0.162}}, "calculated_alignment": "straddling (type I)", "layers": [{"material": "β-Al₁.₅In₀.₅O₃", "is_an_ordered_model_of_an_alloy": true, "strains_along_the_cell_vectors_in_the_plane_percent": [-1.6, -1.45], "principal_strains_in_the_plane_percent": [-1.6, -1.45], "strain_along_the_growth_percent": 1.58, "mean_bonds_A": {"In–O": 2.127, "Al–O": 1.954, "Al–O in tetrahedra": 1.766}, "electronic_permittivity_r2scan": 3.21, "share_of_exact_exchange": 0.311, "orbitals_of_the_edges_r2scan": {"valence": {"O 2s": 0.005, "O 2p": 0.971, "Al 3p": 0.017}, "conduction": {"O 2s": 0.283, "O 2p": 0.098, "In 5s": 0.323, "In 5p": 0.022, "Al 3s": 0.265, "Al 3p": 0.009}}, "gap_eV": {"r²SCAN": 3.729, "HSE06": 4.789, "dielectric-dependent hybrid": 6.146, "that hybrid with spin–orbit coupling": 6.148}, "structure_before_relaxing_A": {"symbols": ["O", "O", "O", "O", "O", "O", "O", "O", "O", "O", "O", "O", "In", "Al", "In", "Al", "Al", "Al", "Al", "Al"], "cell": [[12.086, 0.0, 0.0], [0.0, 2.991, 0.0], [-1.312045, 0.0, 5.675857]], "positions": [[1.849865, 0.0, 0.624344], [7.892865, 1.4955, 0.624344], [5.657461, 0.0, 1.458695], [11.700461, 1.4955, 1.458695], [9.421759, 0.0, 2.48035], [3.378759, 1.4955, 2.48035], [1.352197, 0.0, 3.195508], [7.395197, 1.4955, 3.195508], [5.116495, 0.0, 4.217162], [-0.926505, 1.4955, 4.217162], [8.92409, 0.0, 5.051513], [2.88109, 1.4955, 5.051513], [7.564778, 0.0, 1.782219], [1.521778, 1.4955, 1.782219], [3.209177, 0.0, 3.893638], [9.252177, 1.4955, 3.893638], [10.729291, 0.0, 1.163551], [4.686291, 1.4955, 1.163551], [0.044665, 0.0, 4.512307], [6.087665, 1.4955, 4.512307]]}, "structure_after_relaxing_A": {"symbols": ["O", "O", "O", "O", "O", "O", "O", "O", "O", "O", "O", "O", "In", "Al", "In", "Al", "Al", "Al", "Al", "Al"], "cell": [[12.086, 0.0, 0.0], [0.0, 2.991, 0.0], [-1.255961, 0.0, 5.712567]], "positions": [[1.679433, 0.0, 0.562755], [7.986186, 1.4955, 0.528185], [5.477153, 0.0, 1.442318], [11.660991, 1.4955, 1.431364], [9.631151, 0.0, 2.598567], [3.258877, 1.4955, 2.265515], [1.198888, 0.0, 3.114], [7.571162, 1.4955, 3.447052], [5.352886, 0.0, 4.270249], [-0.830952, 1.4955, 4.281202], [9.150606, 0.0, 5.149811], [2.843853, 1.4955, 5.184382], [7.579218, 0.0, 1.894667], [1.389314, 1.4955, 1.700812], [3.25082, -0.0, 3.817899], [9.440725, 1.4955, 4.011754], [10.774812, 0.0, 1.185694], [4.594988, 1.4955, 1.118973], [0.055227, 0.0, 4.526872], [6.235051, 1.4955, 4.593594]]}}, {"material": "β-Ga₂O₃", "is_an_ordered_model_of_an_alloy": false, "strains_along_the_cell_vectors_in_the_plane_percent": [-1.37, -1.58], "principal_strains_in_the_plane_percent": [-1.58, -1.37], "strain_along_the_growth_percent": 0.97, "mean_bonds_A": {"Ga–O": 1.984, "Ga–O in tetrahedra": 1.837}, "electronic_permittivity_r2scan": 3.76, "share_of_exact_exchange": 0.266, "orbitals_of_the_edges_r2scan": {"valence": {"O 2p": 0.986, "Ga 3d": 0.007}, "conduction": {"O 2s": 0.322, "O 2p": 0.009, "Ga 4s": 0.651, "Ga 4p": 0.017}}, "gap_eV": {"r²SCAN": 3.164, "HSE06": 4.322, "dielectric-dependent hybrid": 5.209, "that hybrid with spin–orbit coupling": 5.21}, "structure_before_relaxing_A": {"symbols": ["O", "O", "O", "O", "O", "O", "O", "O", "O", "O", "O", "O", "Ga", "Ga", "Ga", "Ga", "Ga", "Ga", "Ga", "Ga"], "cell": [[12.086, 0.0, 0.0], [0.0, 2.991, 0.0], [-1.399046, 0.0, 5.691607]], "positions": [[1.840295, 0.0, 0.626077], [7.883295, 1.4955, 0.626077], [5.635101, 0.0, 1.462743], [11.678101, 1.4955, 1.462743], [9.383739, 0.0, 2.487232], [3.340739, 1.4955, 2.487232], [1.303215, 0.0, 3.204375], [7.346215, 1.4955, 3.204375], [5.051853, 0.0, 4.228864], [-0.991147, 1.4955, 4.228864], [8.846659, 0.0, 5.06553], [2.803659, 1.4955, 5.06553], [7.53746, 0.0, 1.787165], [1.49446, 1.4955, 1.787165], [3.149494, 0.0, 3.904442], [9.192494, 1.4955, 3.904442], [10.711456, 0.0, 1.166779], [4.668456, 1.4955, 1.166779], [-0.024502, 0.0, 4.524828], [6.018498, 1.4955, 4.524828]]}, "structure_after_relaxing_A": {"symbols": ["O", "O", "O", "O", "O", "O", "O", "O", "O", "O", "O", "O", "Ga", "Ga", "Ga", "Ga", "Ga", "Ga", "Ga", "Ga"], "cell": [[12.086, 0.0, 0.0], [0.0, 2.991, 0.0], [-1.382081, 0.0, 5.695658]], "positions": [[1.874314, 0.0, 0.633023], [7.917314, 1.4955, 0.633023], [5.635265, 0.0, 1.439405], [11.678265, 1.4955, 1.439405], [9.398307, -0.0, 2.49823], [3.355307, 1.4955, 2.49823], [1.305612, 0.0, 3.197428], [7.348612, 1.4955, 3.197428], [5.068653, -0.0, 4.256253], [-0.974347, 1.4955, 4.256253], [8.829605, -0.0, 5.062635], [2.786605, 1.4955, 5.062635], [7.519943, -0.0, 1.80161], [1.476943, 1.4955, 1.80161], [3.183976, 0.0, 3.894048], [9.226976, 1.4955, 3.894048], [10.671708, 0.0, 1.14091], [4.628708, 1.4955, 1.14091], [0.03221, 0.0, 4.554748], [6.07521, 1.4955, 4.554748]]}}], "superlattice": {"thicknesses_A": {"β-Al₁.₅In₀.₅O₃": 14.3, "β-Ga₂O₃": 14.2}, "atoms_held": [1, 4, 7, 10, 13, 16, 19, 21, 23, 25, 26, 28, 31, 34, 37, 39, 41, 44, 46, 48, 51, 53, 54, 56, 58, 60, 63, 66, 69, 72, 75, 78, 80, 82, 85, 88, 91, 93, 95, 98], "structure_before_relaxing_A": {"symbols": ["O", "O", "O", "O", "O", "O", "O", "O", "O", "O", "O", "O", "O", "O", "O", "O", "O", "O", "O", "O", "O", "O", "O", "O", "O", "O", "O", "O", "O", "O", "In", "In", "In", "Al", "Al", "Al", "In", "In", "Al", "Al", "Al", "Al", "Al", "Al", "Al", "Al", "Al", "Al", "Al", "Al", "O", "O", "O", "O", "O", "O", "O", "O", "O", "O", "O", "O", "O", "O", "O", "O", "O", "O", "O", "O", "O", "O", "O", "O", "O", "O", "O", "O", "O", "O", "Ga", "Ga", "Ga", "Ga", "Ga", "Ga", "Ga", "Ga", "Ga", "Ga", "Ga", "Ga", "Ga", "Ga", "Ga", "Ga", "Ga", "Ga", "Ga", "Ga"], "cell": [[12.086, 0.0, 0.0], [0.0, 2.991, 0.0], [5.490895, 0.0, 28.520562]], "positions": [[1.679433, 0.0, 0.562755], [12.509472, 0.0, 6.275322], [11.253511, 0.0, 11.987889], [7.986186, 1.4955, 0.528185], [6.730225, 1.4955, 6.240752], [5.474264, 1.4955, 11.953319], [5.477153, 0.0, 1.442318], [4.221192, 0.0, 7.154885], [2.965231, 0.0, 12.867452], [11.660991, 1.4955, 1.431364], [10.40503, 1.4955, 7.143931], [9.149069, 1.4955, 12.856498], [9.631151, 0.0, 2.598567], [8.37519, 0.0, 8.311134], [7.119229, 0.0, 14.023701], [3.258877, 1.4955, 2.265515], [2.002916, 1.4955, 7.978082], [12.832955, 1.4955, 13.690649], [1.198888, 0.0, 3.114], [12.028927, 0.0, 8.826567], [7.571162, 1.4955, 3.447052], [6.315201, 1.4955, 9.159619], [5.352886, 0.0, 4.270249], [4.096925, 0.0, 9.982816], [11.255048, 1.4955, 4.281202], [9.999087, 1.4955, 9.993769], [9.150606, 0.0, 5.149811], [7.894645, 0.0, 10.862378], [2.843853, 1.4955, 5.184382], [13.673892, 1.4955, 10.896949], [7.579218, 0.0, 1.894667], [6.323257, 0.0, 7.607234], [5.067296, 0.0, 13.319801], [1.389314, 1.4955, 1.700812], [12.219353, 1.4955, 7.413379], [10.963392, 1.4955, 13.125946], [3.25082, 0.0, 3.817899], [1.994859, 0.0, 9.530466], [9.440725, 1.4955, 4.011754], [8.184764, 1.4955, 9.724321], [10.774812, 0.0, 1.185694], [9.518851, 0.0, 6.898261], [8.26289, 0.0, 12.610828], [4.594988, 1.4955, 1.118973], [3.339027, 1.4955, 6.83154], [14.169066, 1.4955, 12.544107], [12.141227, 0.0, 4.526872], [10.885266, 0.0, 10.239439], [6.235051, 1.4955, 4.593594], [4.97909, 1.4955, 10.306161], [10.129371, 0.0, 17.76227], [8.74729, 0.0, 23.457927], [4.086371, 1.4955, 17.76227], [14.79029, 1.4955, 23.457927], [13.890322, 0.0, 18.568652], [12.508241, 0.0, 24.264309], [7.847322, 1.4955, 18.568652], [6.465241, 1.4955, 24.264309], [5.567364, 0.0, 19.627476], [16.271283, 0.0, 25.323135], [11.610364, 1.4955, 19.627476], [10.228283, 1.4955, 25.323135], [10.94275, 0.0, 14.631016], [9.560669, 0.0, 20.326674], [8.178588, 0.0, 26.022332], [4.89975, 1.4955, 14.631016], [15.603669, 1.4955, 20.326674], [14.221588, 1.4955, 26.022332], [14.705791, 0.0, 15.689842], [13.32371, 0.0, 21.385499], [11.941629, 0.0, 27.081158], [8.662791, 1.4955, 15.689842], [7.28071, 1.4955, 21.385499], [5.898629, 1.4955, 27.081158], [6.380743, 0.0, 16.496224], [4.998662, 0.0, 22.191881], [15.702581, 0.0, 27.88754], [12.423743, 1.4955, 16.496224], [11.041662, 1.4955, 22.191881], [9.659581, 1.4955, 27.88754], [3.689, 0.0, 18.930856], [14.392919, 0.0, 24.626514], [9.732, 1.4955, 18.930856], [8.349919, 1.4955, 24.626514], [12.821114, 0.0, 15.327636], [11.439033, 0.0, 21.023294], [10.056952, 0.0, 26.718952], [6.778114, 1.4955, 15.327636], [5.396033, 1.4955, 21.023294], [16.099952, 1.4955, 26.718952], [6.840765, 0.0, 18.270156], [5.458684, 0.0, 23.965814], [12.883765, 1.4955, 18.270156], [11.501684, 1.4955, 23.965814], [9.669348, 0.0, 15.988336], [8.287267, 0.0, 21.683994], [6.905186, 0.0, 27.379652], [3.626348, 1.4955, 15.988336], [14.330267, 1.4955, 21.683994], [12.948186, 1.4955, 27.379652]]}, "structure_after_relaxing_A": {"symbols": ["O", "O", "O", "O", "O", "O", "O", "O", "O", "O", "O", "O", "O", "O", "O", "O", "O", "O", "O", "O", "O", "O", "O", "O", "O", "O", "O", "O", "O", "O", "In", "In", "In", "Al", "Al", "Al", "In", "In", "Al", "Al", "Al", "Al", "Al", "Al", "Al", "Al", "Al", "Al", "Al", "Al", "O", "O", "O", "O", "O", "O", "O", "O", "O", "O", "O", "O", "O", "O", "O", "O", "O", "O", "O", "O", "O", "O", "O", "O", "O", "O", "O", "O", "O", "O", "Ga", "Ga", "Ga", "Ga", "Ga", "Ga", "Ga", "Ga", "Ga", "Ga", "Ga", "Ga", "Ga", "Ga", "Ga", "Ga", "Ga", "Ga", "Ga", "Ga"], "cell": [[12.086, 0.0, 0.0], [0.0, 2.991, 0.0], [5.490895, 0.0, 28.520562]], "positions": [[1.734128, -0.0, 0.656692], [12.509472, 0.0, 6.275322], [11.289911, 0.0, 12.000568], [7.998888, 1.4955, 0.503004], [6.730225, 1.4955, 6.240752], [5.483377, 1.4955, 11.923886], [5.446631, 0.0, 1.401635], [4.221192, 0.0, 7.154885], [2.908006, 0.0, 12.810313], [11.668036, 1.4955, 1.412014], [10.40503, 1.4955, 7.143931], [9.181767, 1.4955, 12.892494], [9.61983, -0.0, 2.59872], [8.37519, 0.0, 8.311134], [7.067196, 0.0, 13.936062], [3.275985, 1.4955, 2.269498], [2.002916, 1.4955, 7.978082], [12.844997, 1.4955, 13.824414], [1.204133, -0.0, 3.130936], [12.028927, 0.0, 8.826567], [7.560245, 1.4955, 3.428407], [6.315201, 1.4955, 9.159619], [5.359482, -0.0, 4.273575], [4.096925, 0.0, 9.982816], [11.254651, 1.4955, 4.268064], [9.999087, 1.4955, 9.993769], [9.150606, 0.0, 5.149811], [7.914214, 0.0, 10.861997], [2.843853, 1.4955, 5.184382], [13.626057, 1.4955, 10.897694], [7.554299, 0.0, 1.860437], [6.323257, 0.0, 7.607234], [4.983196, 0.0, 13.251684], [1.391169, 1.4955, 1.765886], [12.219353, 1.4955, 7.413379], [11.016987, 1.4955, 13.14951], [3.277555, 0.0, 3.817745], [1.994859, 0.0, 9.530466], [9.429309, 1.4955, 4.0041], [8.184764, 1.4955, 9.724321], [10.75901, -0.0, 1.195981], [9.518851, 0.0, 6.898261], [8.288192, 0.0, 12.599657], [4.570065, 1.4955, 1.049551], [3.339027, 1.4955, 6.83154], [14.097541, 1.4955, 12.569971], [12.141227, 0.0, 4.526872], [10.896745, 0.0, 10.244692], [6.235051, 1.4955, 4.593594], [4.972421, 1.4955, 10.292052], [10.156381, 0.0, 17.766601], [8.74729, 0.0, 23.457927], [4.058892, 1.4955, 17.763153], [14.79029, 1.4955, 23.457927], [13.890322, 0.0, 18.568652], [12.515581, -0.0, 24.279858], [7.847322, 1.4955, 18.568652], [6.468212, 1.4955, 24.238954], [5.567364, 0.0, 19.627476], [16.273753, -0.0, 25.337317], [11.610364, 1.4955, 19.627476], [10.217311, 1.4955, 25.310545], [10.882669, 0.0, 14.533249], [9.560669, 0.0, 20.326674], [8.167227, -0.0, 26.019157], [4.891111, 1.4955, 14.776731], [15.603669, 1.4955, 20.326674], [14.244875, 1.4955, 26.031719], [14.631501, 0.0, 15.631543], [13.32371, 0.0, 21.385499], [11.900137, -0.0, 27.062974], [8.703532, 1.4955, 15.736767], [7.28071, 1.4955, 21.385499], [5.913204, 1.4955, 27.024962], [6.429673, 0.0, 16.501664], [4.998662, 0.0, 22.191881], [15.80616, -0.0, 27.986798], [12.392321, 1.4955, 16.456115], [11.041662, 1.4955, 22.191881], [9.646235, 1.4955, 27.879494], [3.689, 0.0, 18.930856], [14.421987, 0.0, 24.626694], [9.732, 1.4955, 18.930856], [8.337822, 1.4955, 24.617427], [12.729443, 0.0, 15.249325], [11.439033, 0.0, 21.023294], [10.02275, 0.0, 26.692862], [6.842578, 1.4955, 15.347547], [5.396033, 1.4955, 21.023294], [16.105396, 1.4955, 26.786153], [6.850096, 0.0, 18.274681], [5.458684, 0.0, 23.965814], [12.867201, 1.4955, 18.247182], [11.501684, 1.4955, 23.965814], [9.706632, 0.0, 15.983133], [8.287267, 0.0, 21.683994], [6.885123, -0.0, 27.380415], [3.530316, 1.4955, 16.025155], [14.330267, 1.4955, 21.683994], [12.914244, 1.4955, 27.302827]]}}, "run_times": ["r²SCAN relaxation of a strained layer in the DFT code (20 atoms): 25 s on 16 vCPUs (AMD EPYC).", "r²SCAN bands and permittivity of a strained layer in the DFT code (20 atoms): 446 s on 16 vCPUs (Intel Xeon).", "r²SCAN, HSE06, dielectric-dependent hybrid and spin–orbit levels of a strained layer in the DFT code (20 atoms): 54 s on 16 vCPUs (AMD EPYC).", "r²SCAN relaxation of a strained layer in the DFT code (20 atoms): 34 s on 16 vCPUs (Intel Xeon).", "r²SCAN bands and permittivity of a strained layer in the DFT code (20 atoms): 67 s on 16 vCPUs (AMD EPYC).", "r²SCAN, HSE06, dielectric-dependent hybrid and spin–orbit levels of a strained layer in the DFT code (20 atoms): 63 s on 16 vCPUs (AMD EPYC).", "r²SCAN relaxation of the superlattice (100 atoms): 69 s on 16 vCPUs (AMD EPYC)."]}